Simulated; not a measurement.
{"formula": "BaNd2Ti3O10", "space_group": "Cmcm", "property": "band gap under pressure", "method": {"name": "r²SCAN, from cells of slightly less and more volume with the shape and atoms relaxed, at 0 K", "program": "our DFT code", "known_error": "In our tests of r²SCAN on nine mostly stiff crystals without moments, the gap's dE/d ln V was on average 1.0 eV from the measured one and its dE/dP 7 meV per GPa, though a soft crystal's error per GPa can be many times that; none of those tests used our PAW files with 4f in the core."}, "notes": ["With 4f held in the core, the band edges are those of the other electrons, and the real crystal may have a 4f level between them.", "The remaining notes are on the crystal's structure and ground state.", "A real form can lie above another if it is made at high pressure or temperature. DFT can also misrank two forms, as r²SCAN puts rutile above anatase, and hcp Co above bcc.", "Nd is calculated as trivalent, with its 4f electrons held in the core, so their moment and levels are left out. Its PAW file is pslibrary's, regenerated with an added f projector that was set by agreement with VASP.", "The gap in r²SCAN is usually too narrow, but the 4f levels that are left out, above all Pr's and Tb's, can really lie inside a wide gap, and make the real one narrower still."], "caution": "Some of these results are doubtful; see the notes after them.", "values": {"gap_slope_with_pressure_meV_per_GPa": 1.4, "gap_slope_with_log_volume_eV": -0.2, "least_direct_gap_slope_with_log_volume_eV": -0.14, "hydrostatic_bulk_modulus_GPa": 138}, "structure": {"cell": {"a": 3.897, "b": 28.194, "c": 7.634}, "sites": [["Ba", "4c", 0, 0.2575, 0.25], ["Nd", "4c", 0, 0.4272, 0.25], ["Nd", "4c", 0, 0.5802, 0.25], ["Ti", "4a", 0, 0, 0], ["Ti", "8f", 0, 0.1463, 0.5052], ["O", "4b", 0, 0.5, 0], ["O", "4c", 0, 0.1464, 0.25], ["O", "4c", 0, 0.877, 0.25], ["O", "4c", 0, 0.9836, 0.25], ["O", "8f", 0, 0.0667, 0.0515], ["O", "8f", 0, 0.2074, 0.546], ["O", "8f", 0, 0.3688, 0.0076]], "relaxed_in": "r²SCAN", "starting_structure": "a calculated one from the Materials Project"}, "ground_state": {"method": "r²SCAN", "program": "our DFT code", "energy_above_hull_meV_per_atom": 9, "band_gap_eV": 2.43, "magnetic_order_without_4f_moments": "none"}, "notes_on_the_results": {"notes": ["With 2% less and more volume (steps of 0.02 in ln V), and the shape and atoms relaxed, the pressure changes by +2.91 and −2.61 GPa, which is a bulk modulus of 138 GPa. Each 1% of volume changes a by 0.18%, b by 0.63% and c by 0.20%.", "The r²SCAN gap changes by +2 meV when squeezed and by −6 meV when stretched, so dE/d ln V is −0.20 eV and dE/dP is 1.4 meV per GPa. The two sides differ, so that slope is rough.", "The least direct gap changes by +1 meV when squeezed and by −5 meV when stretched, so its dE/d ln V is −0.14 eV and its dE/dP is 1.0 meV per GPa. The two sides differ, so that slope is rough.", "A slope of under 1 eV in the volume is within the method's error, so even its sign is unsure.", "The remaining notes are on the crystal's structure and ground state.", "Another structure of this formula, one from the Materials Project in space group P2_1/m, lies 9 meV per atom below the crystal."]}, "run_times": {"this_property": ["Our DFT code, r²SCAN relaxation in a fixed cell, 6 runs (32 atoms, 120 k-points): from 33 s (5 steps) to 2.5 min (6 steps) on 16 vCPUs, summing to 9.1 min.", "Our DFT code, r²SCAN single point with band energies, 3 runs (32 atoms, 36 k-points, bands at 31 k-points): 9 to 15 s each on 16 vCPUs (AMD EPYC), summing to 34 s.", "Together these used 2.6 vCPU-hours."]}}